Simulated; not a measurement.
{"formula": "MnTaTe2", "space_group": "Cmce", "property": "magnetic ground state among collinear orders", "method": {"name": "r²SCAN+rVV10", "program": "dft", "known_error": "On metals of V to Ni other than oxides and halides in our tests, it told rightly whether a magnet has a net moment or is an antiferromagnet in 82 of 96, made strong magnets' net moments 14% too large on average, and gave moments to 13 of 22 that have no magnetic order. Its competing phases and elements may have used any of our builds. Put on one zero, their energies agreed within 0.13 meV per atom in nine of ten, but about one magnetic run in fifty ended in another state."}, "notes": ["The moments are spins alone, and a site's is that within a sphere whose radius is about 0.4 of its atom's shortest bond.", "The values with spin–orbit coupling rest on a further run, with no atom moved and the spins started along c. All the others leave it out.", "Plain r²SCAN's moments in the antiferromagnetic metals that we tested were about right where the measured ones are large, but 1 to 2 μB too high where those are about 2 μB or less. Plain r²SCAN also gives moments, small or large, to many metals that have no magnetic order."], "caution": "Some of these results are doubtful; see the notes after them.", "values": {"magnetic_order": "antiferromagnetic", "kind_of_order_is_decided_in_this_method": false, "net_moment_μB_per_formula_unit": 0.0, "site_moments_μB": {"Mn": [3.29, -3.29], "Ta": [0.44, -0.44]}, "with_spin_orbit": {"sizes_of_spin_moments_μB": {"Mn": 3.28, "Ta": 0.44}}, "without_it_on_the_same_k_points": {"sizes_of_spin_moments_μB": {"Mn": 3.29, "Ta": 0.44}}, "list_of_orders": [{"order": "the ground state's order (spins opposed in none of the Mn–Mn pairs at 2.73 Å, none at 4.31 Å, none at 6.28 Å and all at 6.32 Å)", "energy_meV_per_magnetic_atom": -2.6}, {"order": "parallel spins on Mn with Ta opposed", "energy_meV_per_magnetic_atom": 0}, {"order": "spins opposed in none of the Mn–Mn pairs at 2.73 Å, half at 4.31 Å, none at 6.28 Å and none at 6.32 Å", "energy_meV_per_magnetic_atom": 135}, {"order": "spins opposed in none of the Mn–Mn pairs at 2.73 Å, half at 4.31 Å, all at 6.28 Å and half at 6.32 Å", "energy_meV_per_magnetic_atom": 144}, {"order": "spins opposed in all of the Mn–Mn pairs at 2.73 Å, all at 4.31 Å, none at 6.28 Å and all at 6.32 Å (no moment on Ta)", "energy_meV_per_magnetic_atom": 179}]}, "structure": {"cell": {"a": 8.261, "b": 14.883, "c": 6.285}, "sites": [["Mn", "8f", 0, 0.0665, 0.1503], ["Ta", "8d", 0.2777, 0, 0], ["Te", "8e", 0.25, 0.1638, 0.25], ["Te", "8f", 0, 0.1073, 0.7347]], "relaxed_in": "r²SCAN+rVV10", "starting_structure": "a calculated one from the Alexandria database"}, "ground_state": {"method": "r²SCAN+rVV10", "program": "dft", "energy_above_hull_meV_per_atom": 145}, "notes_on_the_results": {"notes": ["By their coarse meshes of k-points, the list's energies can be several meV off.", "The crystal's relaxation began in space group P2_1/c with 16 atoms in the primitive cell, and ended within 0.03 Å of the higher symmetry of space group Cmce.", "The magnetic order is undecided, since the lowest states are too close to rank with confidence. One of them has a net moment of 2.8 μB per formula unit, and the values are for another. Spins are parallel out to 6.28 Å, and opposed in all of the Mn–Mn pairs at 6.30 Å and in none at 6.51 Å. The spins form (010) layers 2.0 to 5.5 Å apart, two up and two down.", "This is the lowest state found from 14 collinear starts. The list's distances and energies, per Mn, are from rougher runs with fewer k-points, on the structure relaxed from parallel spins. With the two compared states relaxed and with the full k-points, this state lies 3.2 meV per Mn below the state whose large Mn spins are parallel. The list leaves out further states, from +167 up."]}}